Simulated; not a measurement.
{"formula": "Ag2In", "space_group": "Cmcm", "property": "plasma frequency and Fermi velocity", "method": {"name": "r²SCAN", "program": "The DFT code and BoltzTraP2 26.3.1", "known_error": "In our tests on 28 metals, its plasma frequencies missed the measured ones by 13% in the median and were mostly too high, most of all in the magnets Fe and FeSn, at 1.7 and 2.6 times the measured."}, "notes": ["BoltzTraP2 interpolated the bands from 778 irreducible k-points. The sums over the Fermi surface are at 300 K, without spin–orbit coupling. The plasma frequency is Drude's, unscreened. All electrons are taken to have one mean free path λ, which isn't calculated. Correlations that make electrons heavier are left out."], "caution": "The crystal's structure or ground state is in some doubt; see the notes after the results.", "structure": {"cell": {"a": 8.97, "b": 5.239, "c": 4.833}, "sites": [["Ag", "8g", 0.1704, 0.1721, 0.25], ["In", "4c", 0, 0.6861, 0.25]], "relaxed_in": "r²SCAN", "starting_structure": "a calculated one from the Alexandria database"}, "values": {"plasma_frequency_eV": 7.86, "rms_fermi_velocity_1e5_m_per_s": 12.9, "resistivity_times_mean_free_path_1e-16_ohm_m2": 10.5, "lowest_plasma_frequency_eV": 7.52, "highest_plasma_frequency_eV": 8.46, "resistivity_times_mean_free_path_along_best_axis_1e-16_ohm_m2": 9.36, "resistivity_times_mean_free_path_along_worst_axis_1e-16_ohm_m2": 11.3}, "ground_state": {"method": "r²SCAN", "program": "dft", "energy_above_hull_meV_per_atom": 5, "magnetic_order": "none"}, "notes_on_the_results": {"notes": ["The plasma frequency is 8.46 eV along c, 7.58 along a and 7.52 along b, with a root mean square of 7.86. On their own k-mesh, these sums have 0.27 states per eV and atom at the Fermi level.", "The resistivity times λ is 9.36 × 10⁻¹⁶ Ω m² along c, 11.2 along b and 11.3 along a, with a harmonic mean of 10.5.", "The remaining notes are on the crystal's structure and ground state.", "Learned potentials relaxed some other structures of this formula and put them higher, and DFT didn't calculate them, so one may still be lower."]}, "run_times": {"this_property": ["r²SCAN single point with band energies (6 atoms, 384 k-points, bands at 120 k-points): 15 s on 4 vCPUs (AMD EPYC).", "r²SCAN single point with band energies, 4 runs (6 atoms, 384 k-points): from 9 s (bands at 308 k-points) to 11 s (bands at 778 k-points) on 16 vCPUs (AMD EPYC), summing to 39 s.", "BoltzTraP2, band interpolation and Boltzmann transport, 3 runs (6 atoms, 4 bands): from 8 s (120 irreducible k-points) to 11 s (778 irreducible k-points) on 4 vCPUs (AMD EPYC), summing to 27 s.", "Together these used 13 vCPU-minutes."]}}